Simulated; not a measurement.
{"formula": "Ca2Si2O5(OH)2·H2O", "space_group": "Fdd2", "property": "effective masses", "method": {"name": "r²SCAN without spin–orbit coupling or phonons, as the bare bands' conductivity masses, averaged over each edge's carriers at 300 K", "program": "The DFT code and BoltzTraP2 26.3.1", "known_error": "We have no test on bands as narrow as its holes', whose masses depend strongly on the functional, and whose real carriers often hop as small polarons, while in our tests the electrons' masses of 12 semiconductors were 8% off HSE06's."}, "notes": ["A carrier's mass is the harmonic mean over directions.", "The distance to the next band is the least at one k-point, among the states within 0.1 eV of the edge.", "A density-of-states mass gives the effective density of states at 300 K, and can lie under the conductivity mass where a band isn't parabolic.", "The remaining notes are on the crystal's structure and ground state.", "The gap in r²SCAN is typically 20 to 30% too narrow, by our tests."], "values": {"electron_mass_mₑ": 0.48, "electron_masses_by_direction_mₑ": {"along a": 0.47, "along b": 0.48, "along c": 0.48}, "electron_density_of_states_mass_mₑ": 0.47, "effective_density_of_conduction_states_at_300_K_per_cm3": 8.1e+18, "conduction_bottom_at": "Γ", "distance_to_the_next_conduction_band_eV": 1.53, "hole_mass_mₑ": 6.2, "hole_masses_by_direction_mₑ": {"along c": 5.2, "along a": 5.5, "along b": 9.3}, "hole_density_of_states_mass_mₑ": 5.1, "effective_density_of_valence_states_at_300_K_per_cm3": 2.9e+20, "valence_top_at": "Γ", "distance_to_the_next_valence_band_eV": 0.0}, "structure": {"cell": {"a": 11.066, "b": 19.787, "c": 5.991}, "sites": [["Ca", "16b", 0.0895, 0.1743, 0], ["H", "16b", -0.0021, 0.1826, 0.4824], ["H", "16b", 0.047, 0.0294, 0.075], ["Si", "16b", 0.09, 0.0662, 0.4975], ["O", "8a", 0, 0, 0.4988], ["O", "8a", 0, 0, 0.9733], ["O", "16b", 0.0331, 0.124, 0.653], ["O", "16b", 0.0334, 0.2859, 0.8621], ["O", "16b", 0.1217, 0.0877, 0.2476]], "relaxed_in": "r²SCAN", "starting_structure": "a measured one from the Crystallography Open Database"}, "ground_state": {"method": "r²SCAN", "program": "dft", "energy_above_hull_meV_per_atom": 0, "magnetic_order": "none"}, "run_times": {"this_property": ["r²SCAN single point with band energies, 5 runs (32 atoms, 32 k-points): from 12 s (bands at 44 k-points) to 43 s (bands at 320 k-points) on 16 vCPUs, summing to 2.5 min.", "BoltzTraP2, band interpolation and Boltzmann transport (32 atoms, 9 bands, 181 irreducible k-points): 6 s on 4 vCPUs (AMD EPYC).", "Together these used 41 vCPU-minutes."]}}